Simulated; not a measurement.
{"formula": "Ba2SrO3", "space_group": "Fddd", "property": "dielectric response", "method": {"name": "r²SCAN perturbation theory, at 0 K", "program": "dft", "known_error": "In our tests against measurements, in r²SCAN, electronic permittivities of main-group and closed-shell compounds were typically 4% too high (65 crystals), and static ones from 20 to 40 were 16% off (20, mostly measured at room temperature)."}, "notes": ["The indices and the reflectance, at normal incidence, hold well below the gap and above the vibrations, and the polarisability is by Clausius and Mossotti's relation. A single permittivity is a mean over directions, and the single index and the reflectance follow from the mean electronic permittivity. The principal indices are listed lowest first, and the birefringence is their spread.", "Tensors have x along a and y in the plane of a and b, and a Born tensor is that of the atom at its site's listed position, with a row for each direction of the field. An element's sites are numbered in the structure's order.", "The listed frequencies are harmonic, at Γ and transverse, with each degenerate set given once. Stability away from Γ wasn't calculated.", "The remaining notes are on the crystal's structure and ground state.", "The gap in r²SCAN is typically 20 to 30% too narrow, by our tests."], "structure": {"origin_choice": 2, "cell": {"a": 7.67, "b": 10.831, "c": 22.971}, "sites": [["Ba", "16g", 0.125, 0.125, 0.0405], ["Ba", "16g", 0.125, 0.125, 0.3771], ["Sr", "16g", 0.125, 0.125, 0.5422], ["O", "16e", 0.3887, 0.125, 0.125], ["O", "32h", 0.1187, 0.3687, 0.7116]], "relaxed_in": "r²SCAN", "starting_structure": "a calculated one from the Alexandria database"}, "values": {"static_permittivity": 37.7, "electronic_permittivity": 3.79, "ionic_permittivity": 33.9, "refractive_index": 1.95, "principal_refractive_indices": [1.946, 1.947, 1.948], "birefringence": 0.003, "reflectance_below_the_gap": 0.103, "electronic_polarisability_Å3_per_formula_unit": 13.7, "static_permittivity_tensor": [[39.9, 0, 0], [0, 37.0, 0], [0, 0, 36.1]], "electronic_permittivity_tensor": [[3.8, 0, 0], [0, 3.79, 0], [0, 0, 3.79]], "born_charges_e": [{"site": "Ba1", "mean": 2.7, "tensor": [[2.79, -0.02, 0], [-0.01, 2.63, 0], [0, 0, 2.69]]}, {"site": "Ba2", "mean": 2.72, "tensor": [[2.65, 0.04, 0], [0.04, 2.8, 0], [0, 0, 2.72]]}, {"site": "Sr", "mean": 2.43, "tensor": [[2.44, 0, 0], [0, 2.42, 0], [0, 0, 2.41]]}, {"site": "O1", "mean": -2.63, "tensor": [[-2.53, 0, 0], [0, -2.86, 0], [0, -0.04, -2.52]]}, {"site": "O2", "mean": -2.61, "tensor": [[-2.68, 0, -0.23], [0, -2.5, 0], [-0.19, -0.01, -2.65]]}], "infrared_active_frequencies_cm-1": [57, 67, 73, 73, 81, 94, 117, 124, 127, 130, 132, 135, 149, 159, 165, 179, 184, 195, 220, 224, 229, 245, 253, 286, 315, 390], "permittivity_that_each_adds": [0.05, 0.01, 1.08, 0.51, 1.92, 1.06, 0.02, 0.03, 5.78, 0.25, 8.94, 9.11, 3.71, 0.04, 0.01, 0.1, 0.15, 0.11, 0.02, 0.37, 0.15, 0.01, 0.37, 0.02, 0.02, 0.03], "other_optical_frequencies_cm-1": [51, 66, 72, 74, 81, 81, 82, 90, 94, 103, 105, 111, 120, 126, 128, 135, 140, 145, 149, 155, 159, 169, 170, 188, 206, 207, 208, 213, 219, 221, 224, 230, 230, 241, 247, 249, 286, 322, 367, 373, 383, 397, 419], "highest_polar_longitudinal_frequency_cm-1": 437}, "ground_state": {"method": "r²SCAN", "program": "dft", "energy_above_hull_meV_per_atom": 19, "magnetic_order": "none"}, "notes_on_the_results": {"notes": ["Of the 33.9 that the ions add to the mean permittivity, 9.11 comes from the vibration at 135 cm⁻¹ (kinetic energy 81% O and 11% Sr), 8.94 from that at 132 cm⁻¹ (77% O and 16% Ba) and 5.78 from that at 127 cm⁻¹ (53% Ba and 45% O). The lowest vibration that adds 0.1 or more is at 73 cm⁻¹ (69% Ba and 26% Sr), and adds 1.08. The polar vibrations' mean frequency, weighted by what each adds and taken over inverse squares, is 121 cm⁻¹.", "The lowest optical vibration's kinetic energy is 94% Ba, and the highest one's 92% O.", "The structure's symmetry forbids piezoelectricity."]}, "run_times": {"this_property": ["r²SCAN DFPT Γ-point phonons, permittivity and Born charges with their ground state (24 atoms, 32 k-points, further k-points of its own for the field's response): 73 s on 16 vCPUs (Intel Xeon)."]}}